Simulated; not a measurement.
{"formula": "Sr5Sn3", "space_group": "I4/mcm", "property": "Seebeck coefficient against doping and temperature", "of": {"carriers": "electrons"}, "method": {"name": "Boltzmann equation at a constant relaxation time, on r²SCAN's bands with spin–orbit coupling", "program": "The DFT code and BoltzTraP2 26.3.1", "known_error": "In our tests on six undoped semimetals at 300 K, it had the wrong sign in four, and missed the measured coefficients by 9 to 177 μV/K. In later tests with the DFT code on ScAs and WSi₂, whose bands overlap by over 1 eV, it had the right signs, and missed their small coefficients by up to 7 μV/K. Our only test on a doped crystal whose bands overlap by over 0.1 eV in r²SCAN was Cu₃SbSe₄, which is really a semiconductor, and there it missed measured coefficients by up to 340 μV/K. Our checks add no k-points between the lines that a note describes, so a value can occasionally be off by several times what they show, above all where many bands cross near an edge, as in a supercell."}, "notes": ["Each mass is that of one parabolic band with as many electrons and the same conductivity or Seebeck coefficient. Those are of the electrons alone, and count the undoped crystal's own among them.", "The values without an axis are for grains of all orientations side by side.", "While one sign of carrier conducts, the coefficient depends on how the relaxation time changes with energy, and not on its length. The second set of values has scattering in proportion to the density of states, which in doped crystals missed measurements by more, nearly always falling short, and sometimes had the wrong sign. Among undoped semimetals it had the measured sign in CoSi, NbP, NbAs, TaAs and ScAs, but on r²SCAN's bands not in Fe₂VAl.", "Doping only moves the Fermi level in the static crystal's bands, which is crude at 10²¹ per cm³. Phonon drag and polarons are left out, and whether the crystal can be so doped or so heated isn't calculated."], "caution": "Some of these results are doubtful; see the notes after them.", "structure": {"cell": {"a": 8.608, "c": 16.438}, "sites": [["Sr", "4c", 0, 0, 0], ["Sr", "16l", 0.1787, 0.6787, 0.1401], ["Sn", "4a", 0, 0, 0.25], ["Sn", "8h", 0.3803, 0.8803, 0]], "relaxed_in": "r²SCAN", "starting_structure": "a measured one from the Crystallography Open Database"}, "values": {"net_doping_per_cm3": [1e+18, 1e+19, 1e+20, 1e+21], "seebeck_coefficient_microvolt_per_K": {"300 K": [-10, -14, -41, -29], "600 K": [-46, -48, -59, -54], "900 K": [-65, -65, -71, -68]}, "seebeck_coefficient_with_scattering_by_density_of_states_microvolt_per_K": {"300 K": [-65, -63, -38, -19], "600 K": [-71, -70, -65, -34], "900 K": [-82, -82, -79, -43]}, "seebeck_coefficient_by_axis_microvolt_per_K": {"a": {"300 K": [-18, -22, -53, -28], "600 K": [-63, -64, -74, -53], "900 K": [-80, -81, -84, -67]}, "c": {"300 K": [null, null, null, -35], "600 K": [null, null, null, -62], "900 K": [6, 4, -7, -74]}}, "conductivity_over_relaxation_time_1e18_per_ohm_m_s": {"300 K": [7.3, 7.3, 8.3, 34], "600 K": [12, 12, 13, 33], "900 K": [17, 17, 18, 33]}, "conductivity_over_relaxation_time_by_axis_1e18_per_ohm_m_s": {"a": {"300 K": [8.1, 8.1, 9.5, 44], "600 K": [14, 14, 15, 43], "900 K": [20, 21, 22, 43]}, "c": {"300 K": [5.8, 5.8, null, 13], "600 K": [null, null, null, 13], "900 K": [9.0, 9.0, 9.0, 14]}}, "undoped_seebeck_coefficient_microvolt_per_K": {"300 K": -10, "600 K": -46, "900 K": -65}, "undoped_seebeck_coefficient_with_scattering_by_density_of_states_microvolt_per_K": {"300 K": -65, "600 K": -71, "900 K": -82}, "undoped_seebeck_coefficient_by_axis_microvolt_per_K": {"a": {"300 K": -18, "600 K": -63, "900 K": -80}, "c": {"300 K": null, "600 K": null, "900 K": 6}}, "undoped_conductivity_over_relaxation_time_1e18_per_ohm_m_s": {"300 K": 7.3, "600 K": 12, "900 K": 17}, "undoped_conductivity_over_relaxation_time_by_axis_1e18_per_ohm_m_s": {"a": {"300 K": 8.0, "600 K": 14, "900 K": 20}, "c": {"300 K": 5.8, "600 K": null, "900 K": 9.0}}, "undoped_carriers_of_each_sign_per_cm3": {"300 K": 8.6e+19, "600 K": 2e+20, "900 K": 3.6e+20}, "fermi_level_above_the_conduction_band_bottom_eV": {"300 K": [0.1, 0.1, 0.13, 0.36], "600 K": [0.14, 0.14, 0.15, 0.35], "900 K": [0.17, 0.17, 0.18, 0.35]}, "conductivity_mass_in_electron_masses": {"300 K": [0.43, 0.43, 0.49, 0.83], "600 K": [0.62, 0.62, 0.64, 0.85], "900 K": [0.74, 0.74, 0.75, 0.89]}, "seebeck_mass_in_electron_masses": {"300 K": [0.6, 0.6, 0.65, 0.96], "600 K": [0.81, 0.81, 0.84, 0.93], "900 K": [0.88, 0.88, 0.89, 0.87]}, "highest_power_factor_over_relaxation_time_1e10_W_per_m_K2_s": {"300 K": 4.2, "600 K": 11, "900 K": 16}, "doping_at_that_power_factor_per_cm3": {"300 K": 4e+20, "600 K": 6e+20, "900 K": 8e+20}, "seebeck_coefficient_at_that_power_factor_microvolt_per_K": {"300 K": -49, "600 K": -69, "900 K": -76}, "overlap_of_these_bands_eV": 0.1}, "ground_state": {"method": "r²SCAN", "program": "dft", "energy_above_hull_meV_per_atom": 4, "magnetic_order": "none"}, "notes_on_the_results": {"notes": ["The undoped crystal's own electrons and holes change the coefficient by 10 μV/K or more up to 10²⁰ per cm³ at 300 K, up to 10²⁰ at 600 K and up to 10²⁰ at 900 K, and the second set's often at heavier doping and lower temperature too. Those values hang on the overlap, and on giving electrons and holes the same relaxation time. r²SCAN can close a real gap. HSE06 gives these bands no gap.", "The bands have an overlap of 0.10 eV, against an overlap of 0.10 eV without spin–orbit coupling. A narrow gap or an overlap can change much with the method, and these results with it.", "Within 0.3 eV of their bottom, the conduction bands have minima at a point near k = (0, 0, 0.17) (2 valleys) and at the zone-boundary point k = (0, 0, 1) (one valley, 0.06 eV higher). Here k is in the reciprocal axes of the conventional cell. Valleys with a barrier of under 15 meV between them count as one. Where two bands cross, the interpolation can make the crossing look like a valley.", "The sums count the calculated bands' states within 1.2 eV of the band edges, with BoltzTraP2's limit on the Fermi function's argument (fd._FD_XMAX) set to 60. For the second set, our script finds the mean squared velocity at each energy in bins of 0.005 meV, on up to eight randomly shifted k-meshes.", "BoltzTraP2 interpolated the bands from 336 k-points that symmetry leaves distinct, and misses further points near the edges by about 1 meV. The crystal's lattice planes lie up to 8.2 Å apart, so each k-point near a band edge was put on a line of 12 across the zone, at right angles to those planes. As a check, the sums were repeated with lines of half as many, and with a Fourier series that is smoother from one line to the next, and on a coarser mesh of the interpolated bands, each time with other random shifts. That changes the given tables of Seebeck coefficients and conductivities by 5% or less, with a coefficient's size taken as at least 86 μV/K and at most 500. Any that it changes by over 5%, or doesn't give, is null, as is an axis's coefficient wherever its conductivity is. So is any mass or power factor that rests on one, or itself changes by over 10%, or whose best doping isn't settled.", "If the real crystal has a gap, even HSE06 may leave it too narrow or closed, since the structure was relaxed without one, which can move the bonds that set it.", "The undoped values hang on the overlap, and the coefficient above all on the assumption that electrons and holes have the same relaxation time.", "The highest power factor is sought among the dopings of 10¹⁷ to 10²¹ per cm³ that give the coefficient the carriers' own sign, and leave the Fermi level within 0.5 eV of the overlap. At 300, 600 and 900 K its coefficient is under 100 μV/K in size, so the carriers' own conduction of heat would leave a poor thermoelectric.", "The remaining notes are on the crystal's structure and ground state.", "The ground state's bands, in r²SCAN, touch or overlap only slightly, and that functional can close a real gap."]}, "run_times": {"this_property": ["r²SCAN+SOC single point with band energies, 4 runs (16 atoms, 5×5×5 k-mesh): from 38 s (bands at 12 k-points) to 1.7 min (bands at 83 k-points) on 16 vCPUs (AMD EPYC), summing to 4.8 min.", "r²SCAN+SOC single point with band energies (16 atoms, 5×5×5 k-mesh, bands at 174 k-points): 6.1 min on 16 vCPUs (Intel Xeon).", "BoltzTraP2, band interpolation and Boltzmann transport, 4 runs (16 atoms, 15 bands): from 9 s to 29 s (both of those: 336 irreducible k-points) on 4 vCPUs (AMD EPYC), summing to 59 s.", "BoltzTraP2, band interpolation and search for valleys (16 atoms, 15 bands, 168 irreducible k-points): 3 s on 4 vCPUs (AMD EPYC).", "Together these used 3.0 vCPU-hours."]}}